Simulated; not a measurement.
{"formula": "RbMnCl3·2H2O", "space_group": "P-1", "property": "lattice thermal conductivity", "of": {"temperature_K": 300}, "method": {"name": "harmonic phonons by finite displacements in r²SCAN+U", "program": "Our DFT code for the forces and phonopy 4.13 for the interpolation, with our own scripts for the force constants and sums", "known_error": "In our tests of r²SCAN, 11 of 136 crystals with a measured structure had an imaginary mode, and in 7 crystals whose lowest mode was at 20i to 73i cm⁻¹, VASP's lay within 9 cm⁻¹ of it."}, "notes": ["Wavevectors q are in the reciprocal axes of the conventional cell.", "The remaining notes are on the crystal's structure and ground state.", "In our tests on five chlorides and bromides, the gap in r²SCAN with a U was up to 1.5 eV too narrow.", "r²SCAN+U can choose the wrong magnetic order, or give one to a crystal that really has none."], "values": {"conductivity_W_per_m_K": null}, "structure": {"cell": {"a": 6.579, "b": 7.024, "c": 8.997, "alpha": 91.91, "beta": 108.27, "gamma": 113.06}, "sites": [["Rb", "2i", 0.24, 0.0642, 0.3291], ["Mn", "2i", 0.4989, 0.3309, 0.8308], ["O", "2i", 0.2487, 0.7523, 0.999], ["O", "2i", 0.2439, 0.4251, 0.6701], ["H", "2i", 0.0866, 0.7164, 0.9907], ["H", "2i", 0.1239, 0.4544, 0.694], ["H", "2i", 0.2491, 0.4735, 0.5704], ["H", "2i", 0.2687, 0.8158, 0.9065], ["Cl", "2i", 0.2601, 0.5801, 0.3465], ["Cl", "2i", 0.2545, 0.2816, 0.0085], ["Cl", "2i", 0.2728, 0.9533, 0.693]], "relaxed_in": "r²SCAN+U (U = 1.7 eV on Mn)", "starting_structure": "a measured one from the Crystallography Open Database"}, "ground_state": {"method": "r²SCAN+U", "program": "our DFT code", "energy_above_hull_meV_per_atom": 0, "magnetic_order": "antiferromagnetic"}, "notes_on_the_results": {"notes": ["No conductivity was calculated, since the Boltzmann equation needs every phonon to be real.", "There are imaginary modes at 2 of the 8 wavevectors that were calculated. The lowest calculated mode is 20i cm⁻¹ at q = (0, 0, 1/2). It has 37% of its kinetic energy on Cl, 35% on O and 25% on Rb. O moves furthest. So the crystal would probably distort at 0 K, unless zero-point motion prevents it. Heat can make such a structure stable, which harmonic phonons can't show."]}, "run_times": {"this_property": ["Our DFT code, r²SCAN+U single point, 298 runs (spin-polarised): from 12 s (44 atoms, 16 k-points) to 38 s (88 atoms, 8 k-points) on 16 vCPUs, summing to 2.1 h.", "Our DFT code, PBEsol+U single point, 2 runs (44 atoms, spin-polarised): 14 s (18 k-points) and 30 s (60 k-points) on 16 vCPUs (AMD EPYC).", "Our DFT code, PBEsol+U relaxation, 2 runs (44 atoms, 18 k-points, spin-polarised): 16 s (2 steps) and 45 s (16 steps) on 16 vCPUs (AMD EPYC).", "Our DFT code, PBEsol+U single point with band energies, 2 runs (44 atoms, 60 k-points, spin-polarised): 28 s (bands at 36 k-points) and 65 s (bands at 77 k-points) on 16 vCPUs (AMD EPYC).", "Our DFT code, PBEsol+U DFPT permittivity and Born charges with their ground state (44 atoms, 18 k-points, further k-points of its own for the field's response, spin-polarised): 65 s on 16 vCPUs (AMD EPYC).", "phonopy, phonon spectrum and thermal properties from given force constants (22 atoms): 9 s on 4 vCPUs (AMD EPYC).", "phonopy, phonon density of states from given force constants (22 atoms): 4 s on 4 vCPUs (AMD EPYC).", "Together these used 35 vCPU-hours."]}}